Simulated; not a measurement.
{"formula": "GeS2", "space_group": "P2_1/c", "property": "vacancy", "of": {"defect": "S vacancy", "site": ["S", "4e", 0.3293, 0.2442, 0.8633], "charge": 0}, "method": {"name": "r²SCAN+rVV10 supercell, relaxed in a fixed cell", "program": "dft", "known_error": "In 25 pure metals the vacancy's energy was 0.3 eV from the measured one on average and up to 1.1 eV off, and five vacancies other than O's in compounds with a gap were 0.2 to 1.1 eV too low; no alloy or metallic compound was checked, and of magnetic compounds only two oxides, whose O vacancies were 0.3 and 0.9 eV too high."}, "notes": ["It is in a supercell of 96 atoms that repeats every 13.2 Å.", "In the compound the chemical potential of S is at most its element's, and wherever it is lower, the vacancy costs less by as much.", "Only the neutral defect was calculated, though in a crystal with a gap a charged one may cost less.", "An element's sites are numbered in the order in which the structure lists them.", "The remaining notes are on the crystal's structure and ground state.", "A real form can lie above another if it is made at high pressure or temperature. DFT can also misrank two forms, as r²SCAN puts rutile above anatase, and hcp Co above bcc.", "The gap in r²SCAN+rVV10 is typically 20 to 30% too narrow, by our tests."], "caution": "The crystal's structure or ground state is in some doubt; see the notes after the results.", "structure": {"cell": {"a": 6.719, "b": 16.122, "c": 11.445, "beta": 90.79}, "sites": [["Ge", "4e", 0.1576, 0.1527, 0.279], ["Ge", "4e", 0.1734, 0.6925, 0.7761], ["Ge", "4e", 0.329, 0.1516, 0.7208], ["Ge", "4e", 0.3399, 0.5026, 0.7045], ["S", "4e", 0.0731, 0.1691, 0.5998], ["S", "4e", 0.1686, 0.6772, 0.2133], ["S", "4e", 0.1763, 0.6091, 0.622], ["S", "4e", 0.2213, 0.0364, 0.3779], ["S", "4e", 0.2727, 0.1129, 0.1053], ["S", "4e", 0.3293, 0.2442, 0.8633], ["S", "4e", 0.3332, 0.0257, 0.8006], ["S", "4e", 0.4202, 0.6677, 0.9019]], "relaxed_in": "r²SCAN+rVV10", "starting_structure": "a measured one from the Crystallography Open Database"}, "values": {"formation_energy_with_its_atom_put_in_its_element_eV": 1.39, "the_same_with_no_atom_moved_eV": 2.26, "element_as": "orthorhombic S₈ (space group Fddd)", "change_of_net_moment_muB": 0.0}, "ground_state": {"method": "r²SCAN+rVV10", "program": "dft", "energy_above_hull_meV_per_atom": 8, "magnetic_order": "none"}, "notes_on_the_results": {"notes": ["Of the sites that DFT relaxed, the cheapest is S6.", "Relaxing moves the nearest atoms: 2 Ge by 0.33 Å inwards on average. The distances that shorten by 0.4 Å or more, to under 3.6 Å, are 1 Ge–Ge from 3.43 to 2.58 Å and 1 S–S from 4.06 to 3.58 Å. One further S atom moves by 0.6 Å.", "The crystal's gap in r²SCAN+rVV10 is 2.72 eV, and the vacancy leaves no level deep in it, and no free electrons or holes. Its empty levels lie down to about 0.3 eV under the conduction band, and its filled levels lie in the valence band or near it, so any electrons that it frees lie that low, which doesn't rule out a deep donor.", "A learned potential (PET-OMat) gave DFT its first guesses, and found no other low minimum by pushing the atoms around this vacancy. From the undistorted crystal, DFT reached the same energy. Also relaxed: S3, 0.02 eV higher (its largest move is S's 0.77 Å and its shortest new contact is Ge–Ge at 2.55 Å); S2, 0.10 eV higher (its largest move is S's 0.68 Å and its shortest new contact is Ge–Ge at 2.57 Å); S7, 0.11 eV higher (its largest move is S's 0.68 Å and its shortest new contact is Ge–Ge at 2.56 Å); S1, 0.28 eV higher; S8, 0.28 eV higher; S5, 0.54 eV higher; S4, 0.57 eV higher.", "The remaining notes are on the crystal's structure and ground state.", "The crystal lies 8 meV per atom above another structure of this formula, a measured one (COD 1528803) in space group I-42d, whose strongest bonds, judged by their lengths, form a three-dimensional network."]}, "run_times": {"this_property": ["The learned potential PET-OMat, relaxations of a supercell with a vacancy (95 atoms, 8 defect positions): 1.9 min on 16 vCPUs (Intel Xeon).", "r²SCAN+rVV10 relaxation in a fixed cell, 17 runs (4 k-points): from 52 s (95 atoms, 5 steps) to 1.7 min (95 atoms, 7 steps) on 16 vCPUs (AMD EPYC), summing to 21 min.", "r²SCAN+rVV10 single point, 46 runs: from 14 s (48 atoms, 8 k-points) to 82 s (95 atoms, 4 k-points, spin-polarised) on 16 vCPUs (AMD EPYC), summing to 43 min.", "Together these used 18 vCPU-hours.", "Its runs, timed or not, include those on the perfect crystal, but not any shared ones behind its element's energy."]}}